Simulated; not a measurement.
{"material": "amorphous Al₈₀Mg₁₅Si₅ oxide", "nominal_atomic_percent": {"Al": 32.65, "Mg": 6.12, "O": 59.18, "Si": 2.04}, "how_its_cells_were_made": "The learned potential PET-MAD-S 1.6 cooled 6 melts of about 98 atoms (starting temperature 3100 to 3500 K) at 69 to 77 K/ps, with its pressure corrected to DFT's, to 45% of their starting temperature, and then to 300 K in a few ps. VASP, in r²SCAN+rVV10 without spin, then relaxed each glass's atoms and volume at 0 K. Springs kept the hot anions from pairing. So fast a quench leaves more disorder than a real glass has, and the composition may really crystallise or unmix.", "cell": "Number 4 of 6. One cell's values scatter about the glass's.", "atoms_in_the_cell": {"Al": 32, "Mg": 6, "O": 58, "Si": 2}, "structure": {"method": "A learned potential's quench, last relaxed in r²SCAN+rVV10 by our DFT code.", "cubic_cell_side_angstrom": 10.354, "positions_angstrom": {"Al": [[2.22, 9.53, 2.08], [5.55, 9.28, 8.0], [0.92, 0.55, 4.47], [0.27, 8.86, 9.68], [8.35, 9.76, 7.44], [9.85, 6.94, 1.77], [8.58, 1.18, 5.24], [2.35, 6.58, 2.12], [8.29, 4.24, 2.56], [5.11, 8.09, 0.1], [6.39, 9.54, 5.02], [8.15, 7.49, 9.21], [6.14, 4.63, 5.42], [5.29, 1.52, 5.88], [1.54, 4.2, 7.71], [0.71, 5.91, 9.67], [3.31, 1.88, 3.22], [6.78, 1.66, 8.93], [6.99, 5.87, 1.03], [5.8, 8.48, 2.67], [4.2, 4.52, 3.12], [3.66, 4.05, 5.98], [5.54, 3.08, 0.94], [1.33, 7.86, 4.65], [1.31, 4.82, 4.47], [1.6, 1.0, 10.2], [4.09, 2.62, 8.72], [3.59, 5.21, 10.24], [9.45, 3.05, 0.04], [0.34, 2.73, 2.33], [4.43, 0.35, 0.38], [9.83, 6.57, 6.74]], "Mg": [[8.98, 8.65, 4.34], [3.51, 9.66, 5.27], [8.44, 4.71, 8.49], [5.75, 6.36, 8.21], [4.38, 7.01, 5.48], [3.02, 7.82, 8.03]], "O": [[6.5, 8.16, 9.25], [7.2, 5.82, 9.67], [2.04, 4.88, 6.11], [4.92, 7.82, 7.24], [6.86, 1.02, 5.08], [4.68, 3.85, 9.93], [5.88, 7.1, 1.51], [3.93, 1.1, 4.64], [9.72, 4.71, 10.06], [0.8, 0.34, 8.73], [2.64, 8.0, 5.94], [3.09, 8.08, 1.78], [1.37, 0.83, 6.13], [3.25, 0.62, 1.81], [2.03, 6.37, 3.85], [10.29, 7.91, 5.75], [9.87, 5.29, 5.41], [1.36, 7.6, 9.11], [5.5, 2.12, 7.78], [4.52, 2.91, 2.36], [6.98, 0.07, 8.3], [1.44, 1.73, 3.26], [3.24, 1.46, 9.74], [5.36, 9.47, 1.28], [7.62, 4.28, 6.59], [9.24, 0.84, 6.93], [2.91, 3.77, 4.11], [8.97, 2.81, 1.8], [5.16, 5.55, 4.14], [1.88, 9.51, 3.88], [2.15, 4.83, 9.35], [4.93, 5.3, 6.64], [7.72, 9.0, 6.04], [9.37, 7.67, 0.22], [4.3, 9.45, 9.36], [5.82, 1.55, 0.12], [9.6, 0.19, 4.26], [0.27, 5.52, 7.9], [0.25, 4.25, 3.15], [0.01, 7.86, 3.14], [9.38, 2.72, 5.14], [0.99, 6.24, 1.11], [5.13, 10.16, 6.43], [7.62, 4.37, 4.19], [4.95, 8.6, 4.27], [3.49, 5.29, 1.67], [8.33, 6.63, 7.64], [0.46, 2.78, 7.85], [1.11, 9.82, 0.69], [9.22, 8.89, 8.59], [0.68, 2.31, 0.58], [8.45, 5.92, 2.05], [6.71, 4.21, 1.58], [3.09, 3.19, 7.45], [5.15, 3.19, 5.36], [7.26, 8.97, 3.49], [4.25, 6.7, 9.62], [8.14, 2.68, 9.29]], "Si": [[8.73, 4.14, 5.4], [0.45, 1.24, 7.39]]}}, "density": {"method": "The volume that VASP's r²SCAN+rVV10 gave after the learned potential's quench.", "known_error": "It was 4% from the measured density (root mean square) in 45 oxide glasses and dense films.", "g_per_cm3": 2.98}, "thermal_conductivity": {"method": "Calculated by the harmonic theory of Allen and Feldman, in r²SCAN+rVV10 without spin, by our plane-wave PAW DFT code. That relaxed the cell's atoms again at its volume, to 0.003 eV/Å, and found its force constants by perturbation theory, at 500 eV and Γ. They were interpolated to 4×4×4 wavevectors, with the long-ranged forces of the Born charges. A mode's diffusivity sums its couplings to the others by the heat flux, and we gave that sum's delta function a Gaussian's standard deviation of 1.5 meV, which is four spacings of the lower half of the modes. The modes have Bose–Einstein statistics, and the structure is frozen at every temperature. Anharmonicity, the long free paths of sound waves, any electrons' heat and a film's interfaces are left out.", "known_error": "It usually reads low, and it failed its check on films. For about 55 bulk oxide glasses at room temperature, it gave a median 0.8 of the measured value, and 0.65 to 1.1 for eight in ten. About a quarter of those were measured as diffusivities, which we multiplied by our own heat capacities. For 19 oxide and nitride films the median was 0.8 too, but that range was 0.5 to 1.6, and it predicted the changes between one laboratory's films no better than assuming none. In–Zn and In–Ga–Zn oxides read 0.45 to 0.75, and no oxide of Hf or Zr could be checked. Other temperatures are nearly unchecked, and the cold values can be much lower still, as Si₃N₄'s was at 100 K.", "cautions": ["Some of these results are doubtful; see the notes after them."], "at_300_k_w_per_m_k": 1.39, "along_x_y_and_z_at_300_k_w_per_m_k": [1.31, 1.4, 1.45], "by_temperature_w_per_m_k": {"100 K": 0.55, "150 K": 0.856, "200 K": 1.09, "250 K": 1.26, "300 K": 1.39, "400 K": 1.55, "500 K": 1.64, "600 K": 1.7}, "notes_on_the_results": {"cautions": ["In this cell, the Bragg reflections are near or over our limit for a glass, so there may be some crystalline order.", "In this cell, halving or doubling the Gaussian changes the value at 100 K by 10%."]}}, "dielectric_response": {"method": "Perturbation theory in r²SCAN+rVV10 by our DFT code, on a shifted 2×2×2 mesh, with the ions' part from the harmonic modes at Γ. One soft mode can dominate that part in a cell.", "known_error": "These weren't themselves checked against measurements. In 356 oxide cells both constants were a median 2% above those of a method in VASP, whose static constant erred by about 25% against measured oxides. That one was 1.6 to 1.8 times too high for five of nine films with much La or Zr, and only 0.4 to 0.6 of the four highest measured constants, those of Nb₂O₅, SrTa₂O₆, LaLuO₃ and a bismuth borate.", "electronic_dielectric_constant": 2.71, "static_dielectric_constant": 9.21, "mean_born_charges_e": {"Al": 2.7, "Mg": 2.0, "O": -1.8, "Si": 3.08}}, "run_times": ["r²SCAN+rVV10 relaxation, perturbation theory with a field and Allen–Feldman sums in our DFT code (98 atoms): 332 s on 16 vCPUs (AMD EPYC)."]}